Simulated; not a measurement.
{"formula": "La2Au4ZnAl3", "space_group": "P-4m2", "property": "plasma frequency and Fermi velocity", "method": {"name": "r²SCAN", "program": "The DFT code and BoltzTraP2 26.3.1", "known_error": "In our tests on 28 metals, its plasma frequencies missed the measured ones by 13% in the median and were mostly too high, most of all in the magnets Fe and FeSn, at 1.7 and 2.6 times the measured."}, "notes": ["BoltzTraP2 interpolated the bands from 654 irreducible k-points. The sums over the Fermi surface are at 300 K, without spin–orbit coupling. The plasma frequency is Drude's, unscreened. All electrons are taken to have one mean free path λ, which isn't calculated. Correlations that make electrons heavier are left out."], "values": {"plasma_frequency_eV": 4.16, "rms_fermi_velocity_1e5_m_per_s": 4.75, "resistivity_times_mean_free_path_1e-16_ohm_m2": 14.6, "lowest_plasma_frequency_eV": 2.47, "highest_plasma_frequency_eV": 4.79, "resistivity_times_mean_free_path_along_best_axis_1e-16_ohm_m2": 11.2, "resistivity_times_mean_free_path_along_worst_axis_1e-16_ohm_m2": 38.0}, "structure": {"cell": {"a": 4.471, "c": 10.401}, "sites": [["La", "2g", 0, 0.5, 0.2533], ["Au", "1a", 0, 0, 0], ["Au", "1b", 0.5, 0.5, 0], ["Au", "2g", 0, 0.5, 0.6302], ["Zn", "1c", 0.5, 0.5, 0.5], ["Al", "1d", 0, 0, 0.5], ["Al", "2g", 0, 0.5, 0.8724]], "relaxed_in": "r²SCAN", "starting_structure": "a calculated one from the Alexandria database"}, "ground_state": {"method": "r²SCAN", "program": "dft", "energy_above_hull_meV_per_atom": 7, "magnetic_order": "none"}, "notes_on_the_results": {"notes": ["The plasma frequency is 4.79 eV in the ab plane and 2.47 along c, with a root mean square of 4.16. On their own k-mesh, these sums have 0.61 states per eV and atom at the Fermi level.", "The resistivity times λ is 11.2 × 10⁻¹⁶ Ω m² in the ab plane and 38.0 along c, with a harmonic mean of 14.6."]}, "run_times": {"this_property": ["r²SCAN single point with band energies (10 atoms, 256 k-points, bands at 50 k-points): 27 s on 4 vCPUs (AMD EPYC).", "r²SCAN single point with band energies, 6 runs (10 atoms, 256 k-points): from 12 s (bands at 105 k-points) to 33 s (bands at 320 k-points) on 16 vCPUs (AMD EPYC), summing to 2.5 min.", "BoltzTraP2, band interpolation and Boltzmann transport, 4 runs (10 atoms, 8 bands): from 5 s (50 irreducible k-points) to 12 s (654 irreducible k-points) on 4 vCPUs (AMD EPYC), summing to 30 s.", "Together these used 44 vCPU-minutes."]}}